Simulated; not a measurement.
{"formula": "CrNb2Te4", "space_group": "C2/m", "property": "magnetic ground state among collinear orders", "method": {"name": "r²SCAN", "program": "dft", "known_error": "On metals of V to Ni other than oxides and halides in our tests, it told rightly whether a magnet has a net moment or is an antiferromagnet in 82 of 96, made strong magnets' net moments 14% too large on average, and gave moments to 13 of 22 that have no magnetic order. Its competing phases and elements may have used any of our builds. Put on one zero, their energies agreed within 0.13 meV per atom in nine of ten, but about one magnetic run in fifty ended in another state."}, "notes": ["The moments are spins alone, and a site's is that within a sphere whose radius is about 0.4 of its atom's shortest bond.", "A label such as Te2 counts that element's sites, in the structure's order.", "The values with spin–orbit coupling rest on a further run, with no atom moved and the spins started along c. All the others leave it out.", "Plain r²SCAN's moments in the antiferromagnetic metals that we tested were about right where the measured ones are large, but 1 to 2 μB too high where those are about 2 μB or less. Plain r²SCAN also gives moments, small or large, to many metals that have no magnetic order."], "caution": "Some of these results are doubtful; see the notes after them.", "structure": {"cell": {"a": 14.862, "b": 3.741, "c": 6.822, "beta": 115.45}, "sites": [["Cr", "2a", 0, 0, 0], ["Nb", "4i", 0.2558, 0, 0.3279], ["Te", "4i", 0.1007, 0, 0.4479], ["Te", "4i", 0.36, 0, 0.0205]], "relaxed_in": "r²SCAN", "starting_structure": "a calculated one from the Alexandria database"}, "values": {"magnetic_order": "antiferromagnetic", "kind_of_order_is_decided_in_this_method": true, "net_moment_μB_per_formula_unit": 0.0, "site_moments_μB": {"Cr": [3.52, -3.52], "Te2": [0.09, -0.09]}, "with_spin_orbit": {"sizes_of_spin_moments_μB": {"Cr": 3.52}}, "without_it_on_the_same_k_points": {"sizes_of_spin_moments_μB": {"Cr": 3.52}}, "list_of_orders": [{"order": "the ground state's order (spins opposed in none of the Cr–Cr pairs at 3.76 Å, all at 6.82 Å and none at 7.66 Å)", "energy_meV_per_magnetic_atom": -12.1}, {"order": "parallel spins", "energy_meV_per_magnetic_atom": 0}, {"order": "spins opposed in none of the Cr–Cr pairs at 3.76 Å, none at 6.82 Å and all at 7.66 Å", "energy_meV_per_magnetic_atom": 2.0}, {"order": "spins opposed in none of the Cr–Cr pairs at 3.76 Å, all at 6.82 Å and all at 7.66 Å", "energy_meV_per_magnetic_atom": 12.1}, {"order": "spins opposed in all of the Cr–Cr pairs at 3.76 Å, all at 6.82 Å and half at 7.66 Å", "energy_meV_per_magnetic_atom": 47}]}, "ground_state": {"method": "r²SCAN", "program": "dft", "energy_above_hull_meV_per_atom": 15}, "notes_on_the_results": {"notes": ["By their coarse meshes of k-points, the list's energies can be several meV off.", "Spins are parallel out to 3.74 Å, and opposed in all of the Cr–Cr pairs at 6.82 Å and in none at 7.48 Å. The spins form alternating (001) layers, 6.2 Å apart.", "This is the lowest state found from six collinear starts. The list's distances and energies, per Cr, are from rougher runs with fewer k-points, on the structure relaxed from parallel spins. With the two compared states relaxed and with the full k-points, this state lies 15.2 meV per Cr below parallel spins. The list leaves out further states, from +52 up."]}}